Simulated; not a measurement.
{"formula": "CeVOTe2", "space_group": "C2/m", "property": "Bader charges", "method": {"name": "r²SCAN, with Bader's analysis of the density", "program": "our DFT code", "known_error": "In our tests on over 100 crystals, our DFT code's and VASP's mean charges of an element differed by 0.01 e in the median, and by about 0.3 e at most, in perchlorates, where our DFT code's match a calculation with all the electrons."}, "notes": ["Sites are numbered by element in the order of the structure's list, and are given only where an element's atoms differ by 0.05 e or more.", "A Bader charge is not an oxidation state: in a salt it's usually smaller, and in an alloy it also counts how the atoms share the space.", "Our own script averages the atoms' charges, and gives any maximum of the density on a bond between two like atoms of a non-metal or metalloid to those atoms.", "Electrons between the atoms, as in an electride, count as an atom's unless the density has a maximum there.", "The values leave out spin–orbit coupling.", "The remaining notes are on the crystal's structure and ground state.", "r²SCAN leaves the 4f electron of trivalent Ce at the Fermi level, which can make an insulator a metal. A partly filled 4f shell has several states in r²SCAN, and a calculation can end in one that is up to 0.1 eV per atom above the lowest.", "r²SCAN can give a metal moments that are too large, or that the real one lacks, and can choose the wrong order."], "structure": {"cell": {"a": 12.066, "b": 4.053, "c": 9.271, "beta": 93.82}, "sites": [["Ce", "4i", 0.2175, 0, 0.3373], ["V", "2a", 0, 0, 0], ["V", "2d", 0, 0.5, 0.5], ["O", "4i", 0.3308, 0, 0.55], ["Te", "4i", 0.0588, 0, 0.7058], ["Te", "4i", 0.3552, 0, 0.9373]], "relaxed_in": "r²SCAN", "starting_structure": "a calculated one, made by putting other elements into a structure from the Materials Project or the Crystallography Open Database and relaxing it with the learned potential PET-OMat"}, "values": {"mean_charges_e": {"Ce": 1.96, "V": 1.23, "O": -1.33, "Te": -0.93}, "charges_of_unlike_sites_e": {"V1": 1.13, "V2": 1.32, "Te1": -1.04, "Te2": -0.81}, "mean_basin_volumes_Å3": {"Ce": 19.3, "V": 11.9, "O": 12.7, "Te": 34.6}}, "ground_state": {"method": "r²SCAN", "program": "our DFT code", "energy_above_hull_meV_per_atom": 44, "magnetic_order": "ferromagnetic"}, "run_times": {"this_property": ["Our DFT code, r²SCAN single point with Bader charges (10 atoms, 384 k-points, spin-polarised): 2.7 min on 16 vCPUs (Intel Xeon)."]}}